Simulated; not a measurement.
{"formula": "Ca3Ce2PuN6", "space_group": "C2/m", "property": "effective masses", "method": {"name": "r²SCAN without spin–orbit coupling or phonons, as the bare bands' conductivity masses, averaged over each edge's carriers at 300 K", "program": "The DFT code and BoltzTraP2 26.3.1", "known_error": "We have no test on magnets or on bands as narrow as its electrons', whose masses depend strongly on the functional, and whose real carriers often hop as small polarons."}, "notes": ["A carrier's mass is the harmonic mean over directions.", "The distance to the next band is the least at one k-point, among the states within 0.1 eV of the edge.", "A density-of-states mass is that of one band with both spins which would hold as many carriers.", "The moments are held in their order, which a real crystal may have lost at 300 K. Another order, even of nearly the same energy, can halve or double a heavy mass.", "Values are capped at 50 mₑ. A heavier mass is only rough, and the interpolation's noise can make it far too light.", "In reality an actinide's 5f bands are much changed by spin–orbit coupling and by correlation, which are left out, so the figures for any edge that is made of them are only a rough guide.", "Coordinates of k are in the reciprocal axes of the conventional cell.", "The remaining notes are on the crystal's structure and ground state.", "A partly filled 5f shell has several states in r²SCAN, and a calculation can end in one that is up to 0.1 eV per atom above the lowest, with another gap and another ranking of the magnetic orders.", "r²SCAN puts the filled 5f levels of plutonium too high and the empty ones too low, so the real gap may be much wider than r²SCAN's.", "With spin–orbit coupling a gap in r²SCAN is usually too narrow, so it needn't be nearer the real one than the gap without.", "r²SCAN can choose the wrong magnetic order, or give one to a crystal that really has none."], "caution": "Some of these results are doubtful; see the notes after them.", "values": {"electron_mass_mₑ": 12, "electron_masses_by_direction_mₑ": {"at 3° from a": 6.0, "at 3° from the normal to the ab plane": 15, "along b": "over 50"}, "electron_density_of_states_mass_mₑ": 10, "effective_density_of_conduction_states_at_300_K_per_cm3": 8.1e+20, "conduction_bottom_at": "near k = (0.13, 1, 0.37)", "distance_to_the_next_conduction_band_of_its_spin_eV": 0.01, "distance_to_the_conduction_bottom_of_the_other_spin_eV": 0.14, "hole_mass_mₑ": 1.7, "hole_masses_by_direction_mₑ": {"along b": 0.84, "at 8° from the normal to the bc plane": 2.8, "at 8° from c": 5.7}, "hole_density_of_states_mass_mₑ": 1.5, "effective_density_of_valence_states_at_300_K_per_cm3": 4.6e+19, "valence_top_at": "zone-boundary point k = (0, 1, 0)", "distance_to_the_next_valence_band_of_its_spin_eV": 0.0, "distance_to_the_valence_top_of_the_other_spin_eV": 0.84}, "structure": {"cell": {"a": 6.14, "b": 10.638, "c": 6.046, "beta": 109.64}, "sites": [["Ca", "2a", 0, 0, 0], ["Ca", "4g", 0, 0.3334, 0], ["Ce", "4h", 0, 0.1678, 0.5], ["Pu", "2d", 0, 0.5, 0.5], ["N", "4i", 0.2489, 0, 0.7179], ["N", "8j", 0.2395, 0.3353, 0.7228]], "relaxed_in": "r²SCAN", "starting_structure": "a calculated one from the Alexandria database"}, "ground_state": {"method": "r²SCAN", "program": "dft", "energy_above_hull_meV_per_atom": 0, "magnetic_order": "ferromagnetic", "kind_of_order_is_decided_in_this_method": false}, "notes_on_the_results": {"notes": ["Electrons, whose edge lies at a point near k = (0.13, 1, 0.37): 5.97 mₑ at 3° from a, 15.2 at 3° from the normal to the ab plane and 52 along b, with a harmonic mean of 11.9. Their density-of-states mass, that of one band with both spins which would hold as many carriers as all their valleys do, is 10.1 mₑ. At the edge's own wavevector, the next band of its spin lies 0.09 eV higher. Among the states within 0.1 eV of the edge, that vertical distance falls to about 0.01 eV. The other spin's edge lies about 0.14 eV higher.", "HSE06 puts the conduction bottom at zone-boundary point k = (0, 1, 0), so the electrons' masses may differ from these.", "The gap of these bands, 0.78 eV, is well under HSE06's, 1.74, so their edges may be other states than the real ones, or have other shapes.", "The conduction band may be cerium's 4f, which r²SCAN misplaces.", "The remaining notes are on the crystal's structure and ground state.", "The ground state's moments on plutonium are the spins alone, without the orbital moments that spin–orbit coupling brings. The real moments on plutonium, and their order, may be quite different, or they may vanish.", "The magnetic order is undecided, since the lowest states are too close to rank with confidence.", "The gap depends on the order: in r²SCAN and on the same k-points, another state, with opposed spins and no net moment, has a gap that is 0.08 eV wider."]}, "run_times": {"this_property": ["r²SCAN single point with band energies, 6 runs (12 atoms, 6×6×6 k-mesh, spin-polarised): from 32 s (bands at 94 k-points) to 87 s (bands at 320 k-points) on 16 vCPUs, summing to 5.5 min.", "BoltzTraP2, band interpolation and Boltzmann transport (12 atoms, 19 bands, 608 irreducible k-points): 11 s on 4 vCPUs (AMD EPYC).", "Together these used 89 vCPU-minutes."]}}